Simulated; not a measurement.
{"subject": "A step of wet etching: the Si–C bond of Si(OH)₃–CF₃, attacked in water by HF, with 3 further water molecules", "context": "The cluster is a free molecule that stands for one site of a low-k film, as made or after a plasma, with no lattice to hold it. The etchant is met in dilute HF. Clusters and etchants are crossed systematically, so this needn't be a workable etch, and one step's rate isn't a film's etch rate.", "cluster_smiles": "O[Si:1](O)(O)[C:2](F)(F)F", "etchant_smiles": "[FH:3]", "numbered_atoms": "1 is the centre, 2 leaves it, and 3 or an atom like it attacks. Protons on N, O, S and halogens are free to move, so the names are of the starting forms.", "total_charge": 0, "method": {"search": "A learned potential (OrbMol-v2), with a correction for the solvent that we fitted to DFT, searched at random for the complexes, intermediates and saddles, with protons passing directly or by way of the other molecules. It kept only paths on which the named etchant breaks the named bond, though a water may bind the centre too, and which leave the cluster's other bonds whole. So an attack by another of the molecules, on another bond or on a capping group may be faster. Most of that search ran on a quicker network that we taught to copy the potential, which then refined the lowest. All structures are closed shells, so no path by way of radicals, or of the solid's own electrons and holes, was searched.", "structures_and_vibrations": "B3LYP-D4 in PySCF, in a C-PCM continuum of water with SMD's radii (but at least 2 Å for metals), then converged the lowest candidates, followed each saddle downhill to both its ends by relaxations in short steps, and gave the vibrations, by differences of its forces. Its basis is def2-SVP on H to F, and def2-TZVP on heavier atoms without the main groups' f functions, with diffuse functions on N, chalcogens and halogens. Every structure, vibration and energy here is from DFT or beyond. ", "energies": "Final energies are single points by PySCF, in the def2-TZVPD basis with density fitting, in SMD's continuum of water at 25 °C, with SMD18's radii for Br and I and at least 2 Å for each metal. Elements past Kr have def2's scalar-relativistic core potentials, and there is no other relativity, no spin–orbit coupling and no counterpoise correction. The second continuum is C-PCM, with 1.2 times the van der Waals radii (1.32 Å for H, and at least 2.4 Å for metals) and no surface tensions. The values in a vacuum are on the same structures. There most ions with two or more negative charges don't bind their last electrons, which only the basis holds in. CCSD(T) is a composite estimate of its basis limit in a vacuum, with ωB97M-V's solvation energy added: Hartree–Fock in quadruple zeta, MP2's correlation extrapolated from triple and quadruple zeta (both by PySCF), and Psi4's DLPNO-CCSD(T) less its local MP2 in triple zeta, with its normal cut-offs, but for a tight one on pairs and looser ones on triples. The bases are jun-cc-pV(n+d)Z for H, B to F and Al to Cl, cc-pwCVnZ for the d block, and aug-cc-pwCVnZ less its highest diffuse shell for the heavier p block, with core potentials from Cu on. The d block's outer cores and the heavier p block's d shells are correlated, and other cores are frozen. On 14 small reactions of ours, the local approximation was 0.014 eV (0.6% of their mean size) from canonical CCSD(T) on average, and at most 0.04 eV (3%), and bound every complex a little too weakly.", "charges_and_bond_orders": "Charges, Wiberg's bond orders (both in intrinsic atomic orbitals) and frontier levels are ωB97M-V's in SMD. Atoms are numbered by their lines in that point's own structure, and angles are in degrees.", "free_energies": "A free energy adds to each method's energy the zero-point and thermal terms of a rigid rotor and harmonic oscillator, with Grimme's free-rotor entropy for soft modes, at 1 mol/L. Each state is the lowest arrangement that was found for it, with no symmetry number or entropy of conformers, so values are for one bond. Changes of conformer and of hydrogen bonds, the moves of protons away from an intermediate's centre or within the reactants' and products' complexes, and a metal's uptake of water are all taken to be fast.", "barriers_and_rates": "The barrier is the largest rise in free energy along the path, from the separate reactants, their complex, or any intermediate that is reached before that rise's top. B3LYP-D4, with estimated thermal terms, judges which minima off the path are so reached. But where such a minimum seemed deep enough to raise the barrier, and its way in lay within about 30 kJ/mol of that top, ωB97M-V at 25 °C settles it for all methods. Every method's barrier is along the path that is lowest by ωB97M-V, which needn't be its own lowest. Rates are Eyring's, with no tunnelling or recrossing. The continuum is that of pure water at 25 °C at every temperature, which is a rough stand-in for a hot or concentrated bath, and its own entropy is counted in the energy. Bringing molecules together costs a gas's entropy here, so a barrier from the separate reactants probably grows too fast with temperature, by roughly 15 kJ/mol in 100 K, and these rates give no reliable activation energy."}, "known_errors": "These calculations missed their check against measurements, in every method. On 31 measured rates of molecules in water, ωB97M-V's barriers are 13 kJ/mol (17%) off on average, which is over a hundredfold in rate. It orders 49 of 53 clearly different pairs of molecules' rates rightly, but its differences are about as far off as the measured ones are large. Against 19 etch rates of Si, Ge and their compounds, each taken as one site's barrier, it's 27 kJ/mol (30%) off, and orders only 16 of 21 clear pairs rightly, so it doesn't predict selectivities. Its 22 activation energies are 30 kJ/mol (51%) too low on average. No molecule tested an oxidation, fluoride's attack on Si, or any bond of Si or Ge but Si–O, and nothing tested HfO₂, ZrO₂, a low-k film or any III–V compound but AlN. In our own tests, three new searches in place of the one, with an earlier and less thorough way of following them up, moved 102 barriers by 4 kJ/mol (6%) on average, 13 of them by over 10, and by at most 26. Converging and vibrating the structures again in a triple-zeta basis on every atom moved 21 smaller cases' barriers by 1.2 kJ/mol (1.4%) on average, and by at most 4. The forces leave out the grid's response. Adding it, on a finer grid, moved 34 structures' free energies by 0.3 kJ/mol on average (0.4% of a typical barrier), and by at most 3.", "separate_reactants": {"about": "The zero of every level is the cluster alone at 1 mol/L, and the etchant together with its waters at 1 mol/L, each in the continuum.", "cluster": {"centre": "Si2", "centre's_charge": 1.83, "centre's_neighbours": [{"atoms": "Si2–C5", "group": "C(F)(F)(F), which leaves", "length_ang": 1.929, "bond_order": 0.67, "charge": 0.56}, {"atoms": "Si2–O1", "group": "OH", "length_ang": 1.621, "bond_order": 0.77, "charge": -0.91, "hydrogen_bonds_accepted": 0, "angle_from_the_leaving_atom": 109}, {"atoms": "Si2–O3", "group": "OH", "length_ang": 1.624, "bond_order": 0.77, "charge": -0.91, "hydrogen_bonds_accepted": 0, "angle_from_the_leaving_atom": 108}, {"atoms": "Si2–O4", "group": "OH", "length_ang": 1.619, "bond_order": 0.79, "charge": -0.9, "hydrogen_bonds_accepted": 0, "angle_from_the_leaving_atom": 102}], "highest_filled_eV": -11.665, "lowest_empty_eV": 0.668, "imaginary_modes_counted_as_real_per_cm": ["15i"]}, "etchant_with_its_waters": {"molecules": "HF + 3 H₂O", "highest_filled_eV": -11.694}}, "mechanism": "associative: the centre takes a new group, and the bond breaks afterwards", "lowest_path_found": [{"point": "the reactants' complex", "molecules": "SiCH₃O₃F₃ + HF + 3 H₂O", "free_energy_at_25_C_kJ_per_mol": {"ωB97M-V": 15.8, "PBE0-D3(BJ)": 11.8, "r²SCAN-D4": 10.8, "LC-ωPBE-D3(BJ)": 16.6, "ωB97M-V in C-PCM": 19.3}, "energy_without_thermal_terms_by_ωB97M-V_kJ_per_mol": -43.1, "centre": "Si2", "centre's_charge": 1.78, "centre's_neighbours": [{"atoms": "Si2–C5", "group": "C(F)(F)(F), which leaves", "length_ang": 1.928, "bond_order": 0.69, "charge": 0.57}, {"atoms": "Si2–O1", "group": "OH", "length_ang": 1.625, "bond_order": 0.78, "charge": -0.93, "hydrogen_bonds_accepted": 0, "angle_from_the_leaving_atom": 104}, {"atoms": "Si2–O3", "group": "OH", "length_ang": 1.622, "bond_order": 0.79, "charge": -0.93, "hydrogen_bonds_accepted": 0, "angle_from_the_leaving_atom": 105}, {"atoms": "Si2–O4", "group": "OH", "length_ang": 1.622, "bond_order": 0.79, "charge": -0.93, "hydrogen_bonds_accepted": 0, "angle_from_the_leaving_atom": 105}]}, {"point": "saddle 1", "what": "Between the two ends of its descents, Si2–F9 forms, H17 moves from O12 to O10 and H21 moves from F9 to O12.", "unstable_mode_per_cm": "169i", "that_mode_mostly_changes": ["Si2–F9", "F9–H21", "O12–H21"], "free_energy_at_25_C_kJ_per_mol": {"ωB97M-V": 30.8, "PBE0-D3(BJ)": 33.0, "r²SCAN-D4": 25.7, "LC-ωPBE-D3(BJ)": 32.8, "ωB97M-V in C-PCM": 37.3}, "energy_without_thermal_terms_by_ωB97M-V_kJ_per_mol": -25.2, "centre": "Si2", "centre's_charge": 1.77, "centre's_neighbours": [{"atoms": "Si2–C5", "group": "C(F)(F)(F), which leaves", "length_ang": 1.937, "bond_order": 0.67, "charge": 0.57}, {"atoms": "Si2–O1", "group": "OH", "length_ang": 1.644, "bond_order": 0.72, "charge": -0.88, "hydrogen_bonds_accepted": 1, "angle_from_the_leaving_atom": 98}, {"atoms": "Si2–O3", "group": "OH", "length_ang": 1.633, "bond_order": 0.76, "charge": -0.9, "hydrogen_bonds_accepted": 0, "angle_from_the_leaving_atom": 99}, {"atoms": "Si2–O4", "group": "OH", "length_ang": 1.632, "bond_order": 0.77, "charge": -0.9, "hydrogen_bonds_accepted": 0, "angle_from_the_leaving_atom": 99}, {"atoms": "Si2–F9", "group": "F", "length_ang": 2.383, "bond_order": 0.14, "charge": -0.61, "hydrogen_bonds_accepted": 1, "angle_from_the_leaving_atom": 179}], "other_changing_bonds": [{"atoms": "F9–H21", "length_ang": 1.184, "bond_order": 0.37}, {"atoms": "O10–H17", "length_ang": 1.546, "bond_order": 0.18}, {"atoms": "O12–H17", "length_ang": 1.027, "bond_order": 0.65}, {"atoms": "O12–H21", "length_ang": 1.165, "bond_order": 0.46}]}, {"point": "intermediate 1", "what": "an adduct", "molecules": "SiCH₃O₃F₄⁻ + H₃O⁺ + 2 H₂O", "free_energy_at_25_C_kJ_per_mol": {"ωB97M-V": -1.6, "PBE0-D3(BJ)": 5.2, "r²SCAN-D4": -4.5, "LC-ωPBE-D3(BJ)": 4.2, "ωB97M-V in C-PCM": 10.3}, "energy_without_thermal_terms_by_ωB97M-V_kJ_per_mol": -70.2, "centre": "Si2", "centre's_charge": 1.79, "centre's_neighbours": [{"atoms": "Si2–C5", "group": "C(F)(F)(F), which leaves", "length_ang": 1.999, "bond_order": 0.59, "charge": 0.54}, {"atoms": "Si2–O1", "group": "OH", "length_ang": 1.689, "bond_order": 0.66, "charge": -0.89, "hydrogen_bonds_accepted": 1, "angle_from_the_leaving_atom": 89}, {"atoms": "Si2–O3", "group": "OH", "length_ang": 1.672, "bond_order": 0.71, "charge": -0.92, "hydrogen_bonds_accepted": 0, "angle_from_the_leaving_atom": 88}, {"atoms": "Si2–O4", "group": "OH", "length_ang": 1.703, "bond_order": 0.63, "charge": -0.87, "hydrogen_bonds_accepted": 1, "angle_from_the_leaving_atom": 89}, {"atoms": "Si2–F9", "group": "F", "length_ang": 1.72, "bond_order": 0.49, "charge": -0.65, "hydrogen_bonds_accepted": 0, "angle_from_the_leaving_atom": 179}]}, {"point": "saddle 2", "what": "Between the two ends of its descents, Si2–C5 breaks, H13 moves from O1 to C5, H17 moves from O10 to O1 and H22 moves from O12 to O10.", "unstable_mode_per_cm": "156i", "that_mode_mostly_changes": ["C5–H13", "Si2–C5"], "free_energy_at_25_C_kJ_per_mol": {"ωB97M-V": 77.3, "PBE0-D3(BJ)": 84.6, "r²SCAN-D4": 74.3, "LC-ωPBE-D3(BJ)": 91.8, "ωB97M-V in C-PCM": 85.9}, "energy_without_thermal_terms_by_ωB97M-V_kJ_per_mol": 16.9, "centre": "Si2", "centre's_charge": 1.97, "centre's_neighbours": [{"atoms": "Si2–C5", "group": "C(F)(F)(F), which leaves", "length_ang": 2.929, "bond_order": 0.11, "charge": 0.36}, {"atoms": "Si2–O1", "group": "OH", "length_ang": 1.64, "bond_order": 0.72, "charge": -0.9, "hydrogen_bonds_accepted": 1, "angle_from_the_leaving_atom": 73}, {"atoms": "Si2–O3", "group": "OH", "length_ang": 1.626, "bond_order": 0.77, "charge": -0.91, "hydrogen_bonds_accepted": 0, "angle_from_the_leaving_atom": 80}, {"atoms": "Si2–O4", "group": "OH", "length_ang": 1.64, "bond_order": 0.72, "charge": -0.88, "hydrogen_bonds_accepted": 1, "angle_from_the_leaving_atom": 79}, {"atoms": "Si2–F9", "group": "F", "length_ang": 1.607, "bond_order": 0.62, "charge": -0.59, "hydrogen_bonds_accepted": 0, "angle_from_the_leaving_atom": 176}], "other_changing_bonds": [{"atoms": "C5–H13", "length_ang": 2.096, "bond_order": 0.08}, {"atoms": "O10–H22", "length_ang": 1.441, "bond_order": 0.24}, {"atoms": "O12–H22", "length_ang": 1.06, "bond_order": 0.59}]}, {"point": "the products' complex", "molecules": "SiH₃O₃F + CHF₃ + 3 H₂O", "free_energy_at_25_C_kJ_per_mol": {"ωB97M-V": -126.0, "PBE0-D3(BJ)": -122.5, "r²SCAN-D4": -126.4, "LC-ωPBE-D3(BJ)": -121.3, "ωB97M-V in C-PCM": -116.8}, "energy_without_thermal_terms_by_ωB97M-V_kJ_per_mol": -182.6, "centre": "Si2", "centre's_charge": 1.99, "centre's_neighbours": [{"atoms": "Si2–C5", "group": "CH(F)(F)(F), which leaves", "length_ang": 4.146, "bond_order": 0, "charge": 0.83}, {"atoms": "Si2–O1", "group": "OH", "length_ang": 1.619, "bond_order": 0.78, "charge": -0.94, "hydrogen_bonds_accepted": 0}, {"atoms": "Si2–O3", "group": "OH", "length_ang": 1.622, "bond_order": 0.78, "charge": -0.94, "hydrogen_bonds_accepted": 0}, {"atoms": "Si2–O4", "group": "OH", "length_ang": 1.618, "bond_order": 0.79, "charge": -0.94, "hydrogen_bonds_accepted": 0}, {"atoms": "Si2–F9", "group": "F", "length_ang": 1.617, "bond_order": 0.6, "charge": -0.6, "hydrogen_bonds_accepted": 0}]}], "barrier": {"at_25_C_kJ_per_mol": {"ωB97M-V": 78.8, "PBE0-D3(BJ)": 84.6, "r²SCAN-D4": 78.8, "LC-ωPBE-D3(BJ)": 91.8, "ωB97M-V in C-PCM": 85.9}, "range_over_the_methods_kJ_per_mol": 13.0, "that_range_as_percent_of_ωB97M-V's_barrier": 16, "by_ωB97M-V_it_runs": "from intermediate 1 to saddle 2", "its_parts_by_ωB97M-V_kJ_per_mol": {"energy_in_a_vacuum": 92.2, "the_continuum": -5.0, "zero_point_energy": -8.7, "thermal_enthalpy": -0.9, "minus_T_times_entropy": 1.2}, "the_same_rise_by_the_structures'_B3LYP-D4_kJ_per_mol": 77.2}, "rates": [{"celsius": 25, "barrier_by_ωB97M-V_kJ_per_mol": 78.8, "log10_of_the_rate_per_second_with_1_mol_per_L_of_etchant": {"ωB97M-V": -1.0, "PBE0-D3(BJ)": -2.0, "r²SCAN-D4": -1.0, "LC-ωPBE-D3(BJ)": -3.3, "ωB97M-V in C-PCM": -2.3}, "log10_of_the_dilute_rate_constant_from_the_separate_reactants_by_ωB97M-V_L_per_mol_s": -0.7}, {"celsius": 80, "barrier_by_ωB97M-V_kJ_per_mol": 88.2, "log10_of_the_rate_per_second_with_1_mol_per_L_of_etchant": {"ωB97M-V": -0.2, "PBE0-D3(BJ)": -1.3, "r²SCAN-D4": 0.3, "LC-ωPBE-D3(BJ)": -2.3, "ωB97M-V in C-PCM": -1.5}}], "other_minima": [{"point": "intermediate 2", "what": "an adduct", "molecules": "SiCH₄O₃F₄ + 3 H₂O", "free_energy_at_25_C_kJ_per_mol": {"ωB97M-V": 5.8, "PBE0-D3(BJ)": 11.9, "r²SCAN-D4": 4.5, "LC-ωPBE-D3(BJ)": 10.8, "ωB97M-V in C-PCM": 9.6}, "energy_without_thermal_terms_by_ωB97M-V_kJ_per_mol": -62.4, "centre": "Si2", "centre's_charge": 1.8, "centre's_neighbours": [{"atoms": "Si2–C5", "group": "C(F)(F)(F), which leaves", "length_ang": 1.96, "bond_order": 0.65, "charge": 0.55}, {"atoms": "Si2–O1", "group": "OH", "length_ang": 1.656, "bond_order": 0.74, "charge": -0.91, "hydrogen_bonds_accepted": 0, "angle_from_the_leaving_atom": 117}, {"atoms": "Si2–O3", "group": "OH", "length_ang": 1.666, "bond_order": 0.71, "charge": -0.88, "hydrogen_bonds_accepted": 1, "angle_from_the_leaving_atom": 116}, {"atoms": "Si2–O4", "group": "OH₂", "length_ang": 1.835, "bond_order": 0.43, "charge": -0.73, "hydrogen_bonds_accepted": 0, "angle_from_the_leaving_atom": 92}, {"atoms": "Si2–F9", "group": "F", "length_ang": 1.703, "bond_order": 0.5, "charge": -0.64, "hydrogen_bonds_accepted": 0, "angle_from_the_leaving_atom": 88}], "imaginary_modes_counted_as_real_per_cm": ["73i"]}], "net_reaction": {"about": "That bond's reaction with the neutral reagent, between separate molecules in the continuum with no explicit water, each at 1 mol/L but for water, which is pure. Against eight measured equilibria, ωB97M-V's net reactions are 28 kJ/mol (109%) too favourable for the four in which HF replaces a borate's OH, and 6 (47%) off on average for the rest. Against the NBS tables (Wagman et al., J. Phys. Chem. Ref. Data 11, Suppl. 2, 1982), ωB97M-V in SMD hydrates a lone HF 14 kJ/mol (43%) too weakly, and a water 4 kJ/mol (16%) too strongly, which by itself makes the side with HF too high.", "smiles": "F + O[Si](O)(O)C(F)(F)F >> FC(F)F + O[Si](O)(O)F", "free_energy_at_25_C_kJ_per_mol": {"ωB97M-V": -169.1, "PBE0-D3(BJ)": -167.1, "r²SCAN-D4": -172.7, "LC-ωPBE-D3(BJ)": -167.4, "CCSD(T)": -173.7, "ωB97M-V in C-PCM": -168.3}, "energy_without_thermal_terms_by_ωB97M-V_kJ_per_mol": -169.1}, "other_saddles_or_held_points": {"about": "These are the structures' own B3LYP-D4 energies, with no thermal terms, above the reactants' complex. None is on the paths above.", "list": [{"between": ["the reactants' complex", "intermediate 2"], "is_a_saddle": true, "energy_kJ_per_mol": 51.0, "changing_bonds_ang": ["Si–F 2.12", "F–H 1.26", "O–H 1.11"]}, {"between": ["the products' complex", "intermediate 2"], "is_a_saddle": true, "energy_kJ_per_mol": 94.8, "changing_bonds_ang": ["Si–C 2.87", "O–H 1.49", "C–H 2.21", "O–H 1.44", "O–H 1.04", "O–H 1.06"]}]}, "starts_in_the_search": 6139, "series": ["Si(OH)₃ bound to an organic group, in which what changes is the group that leaves", "Si(OH)₃–CF₃ with each etchant"], "structures_ang": {"the separate cluster": ["O 1.737 0.547 -0.503", "Si 0.189 0.485 -0.024", "O -0.746 1.126 -1.187", "O 0.021 1.094 1.466", "C -0.323 -1.358 0.226", "F -0.157 -2.086 -0.911", "F 0.399 -1.987 1.188", "F -1.629 -1.496 0.579", "H 1.983 0.428 -1.434", "H -1.704 1.227 -1.068", "H 0.230 2.020 1.668"], "the reactants' complex": ["O -1.353 -0.614 -1.408", "Si -0.181 0.506 -1.303", "O 1.292 -0.109 -1.016", "O -0.559 1.762 -0.349", "C -0.074 1.256 -3.075", "F -1.186 1.965 -3.414", "F 0.974 2.112 -3.221", "F 0.076 0.309 -4.041", "F -2.452 -1.233 0.936", "O 0.240 1.596 2.224", "O 1.458 -2.214 0.673", "O -0.475 -1.060 2.247", "H -1.854 -0.865 -0.593", "H 1.398 -0.910 -0.440", "H -0.252 1.774 0.595", "H -1.581 -1.155 1.540", "H 1.186 1.766 2.367", "H -0.222 2.168 2.858", "H 2.325 -2.361 1.083", "H 1.204 -3.072 0.295", "H -0.207 -0.109 2.300", "H 0.245 -1.512 1.741"], "saddle 1": ["O -0.078 0.978 -1.038", "Si 1.350 0.411 -0.453", "O 1.289 -0.508 0.895", "O 2.550 0.145 -1.527", "C 1.999 2.054 0.343", "F 1.152 2.560 1.284", "F 2.174 3.051 -0.570", "F 3.201 1.908 0.966", "F 0.559 -1.592 -1.475", "O -2.195 -1.290 1.438", "O -2.124 1.362 0.867", "O -1.469 -2.499 -0.714", "H -0.560 0.399 -1.651", "H 1.017 -1.434 0.804", "H 2.472 -0.650 -2.078", "H -1.566 -1.473 2.153", "H -1.761 -2.010 0.140", "H -2.167 -2.357 -1.376", "H -1.397 1.368 0.208", "H -1.813 1.931 1.588", "H -0.470 -2.048 -1.106", "H -2.162 -0.306 1.300"], "intermediate 1": ["O 2.062 -0.402 -0.445", "Si 0.761 -0.894 -1.402", "O 0.728 -2.368 -2.191", "O -0.595 0.136 -1.427", "C -0.005 -1.819 0.197", "F -1.244 -2.372 -0.019", "F 0.767 -2.867 0.636", "F -0.172 -1.032 1.309", "F 1.416 -0.111 -2.786", "O 1.452 1.558 1.438", "O -2.624 0.987 2.226", "O -0.907 1.847 0.508", "H 2.772 0.038 -0.937", "H 1.052 -2.347 -3.103", "H -0.640 0.699 -2.216", "H -1.596 1.510 1.185", "H 1.758 0.844 0.827", "H 2.037 2.313 1.270", "H -3.531 1.278 2.036", "H -2.660 0.017 2.200", "H -0.862 1.172 -0.252", "H 0.030 1.812 0.945"], "saddle 2": ["O -0.856 -0.481 1.228", "Si -0.321 -1.310 -0.082", "O -0.312 -2.931 0.047", "O 0.994 -0.666 -0.822", "C 1.694 -1.634 2.018", "F 2.059 -1.274 3.312", "F 2.857 -1.272 1.284", "F 1.833 -3.043 2.064", "F -1.470 -1.044 -1.174", "O -1.804 2.048 0.879", "O 0.672 1.608 -2.319", "O -1.586 2.429 -1.582", "H -0.138 -0.622 1.896", "H 0.293 -3.329 0.696", "H 1.838 -0.698 -0.337", "H -2.283 1.911 -2.022", "H -1.442 1.150 1.086", "H -1.257 2.676 1.378", "H 0.858 0.767 -1.835", "H 0.694 1.381 -3.262", "H -0.655 2.068 -1.913", "H -1.670 2.267 -0.538"], "the products' complex": ["O -1.545 -1.027 0.119", "Si -0.656 -1.468 1.399", "O 0.292 -0.281 1.966", "O 0.188 -2.814 1.091", "C 0.791 0.664 -1.850", "F 1.356 0.114 -2.941", "F 1.758 0.838 -0.931", "F 0.333 1.882 -2.195", "F -1.648 -1.916 2.596", "O -2.349 1.496 -0.101", "O -0.140 2.326 1.332", "O 1.992 -2.656 -0.895", "H -0.016 0.032 -1.459", "H 0.122 0.670 1.750", "H 0.863 -2.772 0.361", "H 0.598 2.714 0.835", "H -2.323 1.808 -1.019", "H -1.882 -0.089 0.023", "H -1.590 1.937 0.345", "H -0.281 2.922 2.086", "H 2.580 -1.894 -0.768", "H 1.556 -2.487 -1.745"], "intermediate 2": ["O -0.062 2.520 -0.376", "Si -0.043 1.231 0.663", "O -1.367 0.455 1.312", "O -0.265 0.176 -0.822", "C 1.701 0.428 1.054", "F 1.665 -0.292 2.215", "F 2.668 1.373 1.236", "F 2.206 -0.421 0.121", "F 0.154 2.207 2.044", "O -2.180 -2.196 1.325", "O 1.119 0.791 -2.951", "O -0.401 -2.394 -0.699", "H 0.080 3.379 0.048", "H -1.592 0.759 2.206", "H 0.255 0.417 -1.653", "H -0.296 -0.843 -0.755", "H -1.983 -1.231 1.329", "H -3.106 -2.267 1.047", "H 0.576 1.191 -3.650", "H 1.509 0.002 -3.361", "H 0.422 -2.787 -0.370", "H -1.059 -2.500 0.037"]}, "run_times": ["search by a learned potential (OrbMol-v2) plus a model of solvation, 3 runs (11 to 22 atoms): 41 to 964 s each on 16 vCPUs (AMD EPYC).", "convergence of saddles, with the descents to their ends, by B3LYP-D4 in C-PCM water, in PySCF, 4 runs (22 atoms): 446 to 840 s each on 8 vCPUs (AMD EPYC).", "relaxation of the lowest candidates by B3LYP-D4 in C-PCM water, in PySCF, 5 runs (22 atoms): 171 to 660 s each on 8 vCPUs (AMD EPYC, Intel Xeon).", "vibrations by B3LYP-D4 in C-PCM water, in PySCF, 6 runs (22 atoms): 426 to 632 s each on 16 vCPUs (AMD EPYC, Intel Xeon).", "def2-TZVPD single points in PySCF, in four functionals in SMD water, and in ωB97M-V also in C-PCM and a vacuum, 13 runs (2 to 22 atoms): 11 to 871 s each on 4 vCPUs (AMD EPYC, Intel Xeon).", "relaxation of the lowest candidates by B3LYP-D4 in C-PCM water, in PySCF, 5 runs (2 to 11 atoms): 12 to 117 s each on 4 vCPUs (AMD EPYC).", "vibrations by B3LYP-D4 in C-PCM water, in PySCF, 5 runs (2 to 11 atoms): 7 to 277 s each on 4 vCPUs (AMD EPYC, Intel Xeon).", "search by a learned potential (OrbMol-v2) plus a model of solvation, 3 runs (2 to 8 atoms): 11 to 142 s each on 4 vCPUs (AMD EPYC)."]}